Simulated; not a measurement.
{"formula": "CaCrFeC2", "space_group": "I-4m2", "property": "plasma frequency and Fermi velocity", "method": {"name": "r²SCAN", "program": "The DFT code and BoltzTraP2 26.3.1", "known_error": "In our tests on 28 metals, its plasma frequencies missed the measured ones by 13% in the median and were mostly too high, most of all in the magnets Fe and FeSn, at 1.7 and 2.6 times the measured."}, "notes": ["BoltzTraP2 interpolated the bands from 168 irreducible k-points. The sums over the Fermi surface are at 300 K, without spin–orbit coupling. The plasma frequency is Drude's, unscreened. All electrons are taken to have one mean free path λ, which isn't calculated. Correlations that make electrons heavier are left out.", "These are the figures of the magnetic order that is given, and can change much with that order.", "The remaining notes are on the crystal's structure and ground state.", "r²SCAN puts the magnetic metals Cr, Fe and Co too low in energy beside many of their compounds, so one that has been made can seem unstable, most of all where that element is among its competing phases.", "r²SCAN can give a metal moments that are too large, or that the real one lacks, and can choose the wrong order."], "values": {"plasma_frequency_eV": 3.05, "rms_fermi_velocity_1e5_m_per_s": 3.38, "resistivity_times_mean_free_path_1e-16_ohm_m2": 18.3, "lowest_plasma_frequency_eV": 1.55, "highest_plasma_frequency_eV": 3.57, "resistivity_times_mean_free_path_along_best_axis_1e-16_ohm_m2": 13.4, "resistivity_times_mean_free_path_along_worst_axis_1e-16_ohm_m2": 66.1}, "structure": {"cell": {"a": 3.502, "c": 10.18}, "sites": [["Ca", "2a", 0, 0, 0], ["Cr", "2c", 0, 0.5, 0.25], ["Fe", "2d", 0, 0.5, 0.75], ["C", "4e", 0, 0, 0.3354]], "relaxed_in": "r²SCAN", "starting_structure": "a calculated one from the Alexandria database"}, "ground_state": {"method": "r²SCAN", "program": "dft", "energy_above_hull_meV_per_atom": 130, "magnetic_order": "antiferromagnetic"}, "notes_on_the_results": {"notes": ["The plasma frequency is 3.57 eV in the ab plane and 1.55 along c, with a root mean square of 3.05. On their own k-mesh, these sums have 0.39 states per eV and atom at the Fermi level.", "The resistivity times λ is 13.4 × 10⁻¹⁶ Ω m² in the ab plane and 66.1 along c, with a harmonic mean of 18.3."]}, "run_times": {"this_property": ["r²SCAN single point with band energies, 3 runs (10 atoms, 784 k-points, spin-polarised): from 20 s (bands at 168 k-points) to 32 s (bands at 320 k-points) on 16 vCPUs (AMD EPYC), summing to 74 s.", "BoltzTraP2, band interpolation and Boltzmann transport, 2 runs (10 atoms, 18 bands): 5 s (72 irreducible k-points) and 5 s (168 irreducible k-points) on 4 vCPUs (Intel Xeon).", "Together these used 20 vCPU-minutes."]}}